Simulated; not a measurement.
{"formula": "Cu2ZnSiS4", "space_group": "Pmn2_1", "property": "relaxed structure and ground state", "method": {"name": "RPBE", "program": "dft", "in_general": "The crystal is relaxed with density functional theory in a plane-wave PAW code, using RPBE, a GGA functional, with spin. DFT starts from a learned potential's guess (PET-MAD or PET-OMat) where that lies near the starting structure, and from the starting structure too where the guess goes far. A few collinear magnetic orders are tried wherever a moment survives, and the relaxation keeps the starting symmetry unless such an order lowers it. All this is at 0 K, for perfectly ordered crystals, without zero-point energy, spin–orbit coupling, a Hubbard U or long-range dispersion forces."}, "values": {"volume_Å3_per_atom": 19.07, "density_g_per_cm3": 3.8, "formation_energy_eV_per_atom": -0.499, "band_gap_eV": 1.18, "least_direct_gap_eV": 1.18, "magnetic_order": "none"}, "structure": {"cell": {"a": 7.471, "b": 6.553, "c": 6.231}, "sites": [["Cu", "4b", 0.248, 0.1728, 0], ["Zn", "2a", 0, 0.3504, 0.4906], ["Si", "2a", 0, 0.6705, 0.9897], ["S", "2a", 0, 0.3578, 0.8755], ["S", "2a", 0, 0.681, 0.3391], ["S", "4b", 0.2356, 0.8332, 0.8727]], "relaxed_in": "RPBE", "starting_structure": "a measured one from the Crystallography Open Database", "before_relaxation": {"space_group": "Pmn2_1", "cell": {"a": 7.437, "b": 6.4, "c": 6.139}, "sites": [["Cu", "4b", 0.2474, 0.1743, 0], ["Zn", "2a", 0, 0.3475, 0.496], ["Si", "2a", 0, 0.6743, 0.9921], ["S", "2a", 0, 0.3611, 0.874], ["S", "2a", 0, 0.6784, 0.3411], ["S", "4b", 0.2373, 0.8276, 0.8783]]}}, "measured": ["Measured at an unlisted temperature: a = 7.437 Å, b = 6.400 Å and c = 6.139 Å (Rosmus and Aitken, Acta Crystallographica E, 2011; COD 2229829). The relaxed volume is 4.4% larger. In the measured cell, the relaxed fractional coordinates put every atom within 0.05 Å of its measured place."], "notes_on_the_results": {"notes": ["Relaxed Cu₂ZnSiS₄: space group Pmn2_1, 16 atoms in the primitive cell, 19.07 Å³ per atom, 3.80 g/cm³", "Neighbours: Cu has 4 S at 2.33 to 2.36 Å [CuS₄ tetrahedron, angles 106 to 113°]. Zn has 4 S (1 at 2.36, 1 at 2.40 and 2 at 2.43 Å) [ZnS₄ tetrahedron]. Si has 4 S (1 at 2.17 and 3 at 2.18 Å) [SiS₄ tetrahedron]. S1 has 1 Si at 2.17 Å, 2 Cu at 2.35 Å and 1 Zn at 2.40 Å. S2 has 1 Si at 2.18 Å, 2 Cu at 2.34 Å and 1 Zn at 2.36 Å. S3 has 1 Si at 2.18 Å, 2 Cu at 2.33 and 2.36 Å and 1 Zn at 2.43 Å. The shortest Cu–Zn distance is 3.65 Å, Cu–Cu 3.71 Å, Cu–Si 3.73 Å and Zn–Si 3.74 Å.", "Formation energy: −0.499 eV per atom, from fcc Cu (space group Fm-3m), hcp Zn (space group P6_3/mmc), Si (space group Fd-3m) and orthorhombic S₈ (space group Fddd).", "Magnetism: no moments survive from a start with parallel spins.", "Band gap (RPBE): 1.18 eV, direct, at Γ."]}, "run_times": {"this_calculation": ["RPBE single point, 2 runs (16 atoms): 14 s (36 k-points, spin-polarised) and 16 s (128 k-points) on 4 vCPUs (AMD EPYC).", "RPBE relaxation (16 atoms, 36 k-points, 6 steps): 16 s on 4 vCPUs (AMD EPYC).", "RPBE single point with band energies, 2 runs (16 atoms, 36 k-points): 8 s (bands at 4 k-points) and 21 s (bands at 72 k-points) on 4 vCPUs (AMD EPYC).", "Together these used 5.0 vCPU-minutes."]}}